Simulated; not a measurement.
{"formula": "NaMnBr3", "space_group": "Ama2", "property": "relaxed structure and formation energy", "method": {"name": "r²SCAN+U+rVV10 (U = 1.7 eV on Mn)", "program": "dft", "known_error": "On oxides and halides with a U in our tests, it missed measured formation enthalpies by 0.03 eV per atom and volumes by 2% on average. Its competing phases and elements may have used any of our builds. Put on one zero, their energies agreed within 0.13 meV per atom in nine of ten, but about one magnetic run in fifty ended in another state."}, "notes": ["The hull is built from a list of measured and predicted phases of these elements, in the same method. Most of those were relaxed by a learned potential and then loosely by DFT, which in a few left the potential's cell as it was.", "The energies of the metals with a U, and of O₂, F₂ and Cl₂, each have a shift that is fitted to measured formation enthalpies.", "A label such as Br1 counts that element's sites, in the structure's order.", "The formation energy is relative to bcc Na, Mn's fitted energy and solid Br₂.", "Its gap is called direct or indirect in the zone of the magnetic cell, which is twice as large as the crystal's primitive cell and folds its bands.", "In our tests on five chlorides and bromides, the gap in r²SCAN with a U was up to 1.5 eV too narrow.", "r²SCAN+U+rVV10 can choose the wrong magnetic order, or give one to a crystal that really has none."], "values": {"formation_energy_eV_per_atom": -1.4, "energy_above_hull_meV_per_atom": 75, "band_gap_eV": 4.2, "gap_is_direct": true, "least_direct_gap_eV": 4.2, "density_g_per_cm3": 3.33, "volume_Å3_per_atom": 31.68, "magnetic_order": "antiferromagnetic", "kind_of_order_is_decided_in_this_method": true, "net_moment_μB_per_formula_unit": 0.0, "dimensions_of_bonding": 2, "is_polar": true, "nearest_neighbours_Å": {"Mn–Br": 2.46, "Na–Br": 2.88}, "neighbours": {"Na": "6 Br (3 at 2.88, 2 at 2.96 and 1 at 3.04 Å) [NaBr₆ octahedron, angles 82 to 98°]", "Mn": "4 Br (1 at 2.46, 1 at 2.53 and 2 at 2.56 Å) [MnBr₄ tetrahedron, angles 101 to 125°]", "Br1": "2 Mn at 2.56 Å (109° apart) and 1 Na at 3.04 Å", "Br2": "1 Mn at 2.53 Å and 3 Na (1 at 2.88 and 2 at 2.96 Å)", "Br3": "1 Mn at 2.46 Å and 2 Na at 2.88 Å"}, "shortest_distances_of_other_pairs_Å": {"Na–Mn": 3.86}, "lowest_mixture_of_other_formulas": [{"formula": "MnBr2", "space_group": "P-3m1", "share_of_atoms": 0.6, "formation_energy_eV_per_atom": -1.259, "structure_is_from": "the Materials Project"}, {"formula": "NaBr", "space_group": "Fm-3m", "share_of_atoms": 0.4, "formation_energy_eV_per_atom": -1.8, "structure_is_from": "the Materials Project"}], "energy_above_that_mixture_meV_per_atom": 75}, "structure": {"cell": {"a": 4.173, "b": 22.173, "c": 6.848}, "sites": [["Na", "4b", 0.25, 0.1724, 0], ["Mn", "4b", 0.25, 0.3803, 0.0582], ["Br", "4b", 0.25, 0.0701, 0.7049], ["Br", "4b", 0.25, 0.2801, 0.2338], ["Br", "4b", 0.25, 0.3924, 0.7014]], "relaxed_in": "r²SCAN+U+rVV10 (U = 1.7 eV on Mn)", "before_relaxation": {"source": "a calculated one from the Alexandria database", "space_group": "Ama2", "cell": {"a": 4.223, "b": 24.002, "c": 7.025}, "sites": [["Na", "4b", 0.25, 0.1776, 0], ["Mn", "4b", 0.25, 0.3774, 0.0599], ["Br", "4b", 0.25, 0.0761, 0.6957], ["Br", "4b", 0.25, 0.2843, 0.2238], ["Br", "4b", 0.25, 0.3806, 0.7111]]}}, "notes_on_the_results": {"notes": ["DFT reaches this structure both by itself and after a learned potential has taken the relaxation's first steps. No distortion of lower symmetry was looked for, except any that an order of spins or orbitals brings, so the crystal may be unstable against one.", "Through its 6 Br, Na shares edges with 2 Na and 2 Mn, and corners with 4 Na (Na–Br–Na 130°) and 3 Mn. Through its 4 Br, Mn shares edges with 2 Na, and corners with 3 Na and 2 Mn (Mn–Br–Mn 109°).", "The strongest bonds, judged by their lengths, form layers, and the shortest contact between those is Br–Br at 3.75 Å.", "Another structure of this formula, one built by analogy in space group R-3, lies 52 meV per atom below the crystal. That structure has a formation energy of −1.453 eV per atom and 27.1 Å³ per atom, and is listed with 10 atoms in its primitive cell. On its own mesh of k-points, that structure's gap is 3.9 eV in r²SCAN+U+rVV10 (a full calculation may find another magnetic order, and a gap that differs by about 1 eV).", "Occupations of the d shells' natural orbitals, out of 1 for each spin, with U = 1.7 eV on Mn: Mn, majority 1.00 × 4, 0.99 and minority 0.09, 0.07 × 2, 0.04, 0.03."]}, "run_times": {"relaxation_and_ground_state": ["The learned potential PET-OMat, first guess at the structure, which DFT may not use (10 atoms): 10 s on 4 vCPUs (AMD EPYC).", "r²SCAN+U+rVV10 single point, 14 runs (spin-polarised): from 9 s (10 atoms, 18 k-points, light settings) to 32 s (10 atoms, 84 k-points, light settings) on 4 vCPUs (Intel Xeon), summing to 4.2 min.", "r²SCAN+U+rVV10 single point, 7 runs (spin-polarised, light settings): from 10 s to 24 s (both of those: 20 atoms, 30 k-points) on 16 vCPUs (Intel Xeon), summing to 1.8 min.", "r²SCAN+U+rVV10 relaxation, 8 runs (spin-polarised): from 10 s (10 atoms, 36 k-points, 2 steps) to 40 s (20 atoms, 72 k-points, 4 steps) on 16 vCPUs (Intel Xeon), summing to 2.9 min.", "r²SCAN+U+rVV10 relaxation (10 atoms, 18 k-points, spin-polarised, 2 steps): 20 s on 4 vCPUs (Intel Xeon).", "r²SCAN+U+rVV10 single point with band energies, 2 runs (20 atoms, 72 k-points, spin-polarised): 19 s (bands at 5 k-points) and 55 s (bands at 39 k-points) on 16 vCPUs (Intel Xeon).", "Together these used 1.9 vCPU-hours."]}}